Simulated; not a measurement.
{"formula": "Ir2Ga5", "space_group": "C2/c", "property": "orbital make-up of the electronic states", "method": {"name": "r²SCAN, with Löwdin's projections of the states", "program": "our DFT code", "known_error": "In our tests on 61 crystals, our DFT code and VASP agreed within 0.05 eV on a centre and 1 point on a share nine times in ten, but another choice of orbitals often changes a share by 10 to 60% of itself, and typically moves a centre by 0.1 eV, or by 0.3 for an early metal's d and 0.7 for a metal's p."}, "notes": ["Our DFT code projects the states on free atoms' orbitals, made orthogonal by Löwdin's method, and our own script averages over energy, so counts and shares are approximate.", "A shell's centre is the mean energy of the middle 80% of its filled states, over all its element's atoms, and its marks are the means around their 10% and 90% points. Its count includes its share of the bonds, so a formally empty shell has one too.", "Energies are from the Fermi level, and states are counted down to −12 eV, or −17 for Ga 4s and Ga 4p. A shell may have gaps between its marks, so its centre is a mean and needn't be a level. Weight in a distant band can pull a mark far out, and the centre too.", "Densities of states are of both spins, and are converged to about 5%, except beside narrow peaks and in dips. Those at the Fermi level are averaged over about 0.1 eV, so beside a steep edge they take in its tail.", "The rest of the states lies in shells that aren't named, such as most elements' outer s, or in no orbital, as between the atoms. Most metals' empty p shells aren't projected on, so their neighbours' counts and shares take in part of that weight.", "These states are calculated without spin–orbit coupling, which would split Ir 5d."], "values": {"filled_shells": {"Ir 5d": {"electrons_per_atom": 8.1, "centre_eV": -3.52, "lower_mark_eV": -6.0, "upper_mark_eV": -1.8}, "Ga 4s": {"electrons_per_atom": 1.1, "centre_eV": -7.01, "lower_mark_eV": -10.6, "upper_mark_eV": -2.4}, "Ga 4p": {"electrons_per_atom": 2.0, "centre_eV": -4.55, "lower_mark_eV": -9.3, "upper_mark_eV": -1.2}}, "states_at_the_fermi_level_per_eV_per_atom": 0.15, "mean_states_per_eV_per_atom_in_ranges_from_the_fermi_level": {"−1.5 to 0 eV": 0.3, "−0.3 to 0 eV": 0.11, "0 to 0.3 eV": 0.2, "0 to 1.5 eV": 0.27}, "shares_at_the_fermi_level_percent": {"Ga 4p": 47, "Ir 5d": 31, "Ga 4s": 15, "the rest": 7}, "states_at_the_fermi_level_per_eV_per_atom_of_its_element": {"Ir 5d": 0.17, "Ga 4s": 0.031, "Ga 4p": 0.1}}, "structure": {"cell": {"a": 13.123, "b": 4.775, "c": 7.463, "beta": 104.12}, "sites": [["Ir", "8f", 0.1089, 0.1519, 0.071], ["Ga", "4e", 0, 0.8465, 0.25], ["Ga", "8f", 0.0787, 0.3484, 0.4208], ["Ga", "8f", 0.2255, 0.0817, 0.842]], "relaxed_in": "r²SCAN", "starting_structure": "a calculated one from the Alexandria database"}, "ground_state": {"method": "r²SCAN", "program": "our DFT code", "energy_above_hull_meV_per_atom": 23, "magnetic_order": "none"}, "notes_on_the_results": {"notes": ["Within 1.5 eV of the Fermi level the density of states, per eV and atom and averaged over about 0.1 eV, is highest (0.57) at −1.40 eV. Within 1.5 eV of the Fermi level it is lowest (0.11) at −0.25 eV."]}, "run_times": {"this_property": ["Our DFT code, r²SCAN single point with density of states (14 atoms, 320 k-points, 2,025-point k-mesh for the density of states): 74 s on 16 vCPUs (AMD EPYC)."]}}